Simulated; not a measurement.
{"formula": "Sc3P2Se", "space_group": "P6_3/mmc", "property": "optical response and colour of a metal", "method": {"name": "r²SCAN", "program": "dft", "known_error": "In our tests on 21 metals, its reflectance near 633 nm missed the measured one by 4 percentage points in the median, but by 19 to 28 in copper, TiN and AuAl₂, and in an earlier test by 38 in VN."}, "notes": ["The spectrum is that of independent particles, without local fields or spin–orbit coupling. The free electrons' damping isn't calculated, but taken as 0.1 eV. The transitions between bands are smeared by 0.1 eV, and their lifetimes, which would smooth peaks and dips, are left out.", "A reflectance is a flat surface's at normal incidence, and the colour is that of its mirror reflection in daylight. They and ε are means over polarisations. The film is free-standing and has that mean ε, and the sunlight is AM1.5G. The sphere is far smaller than the wavelength, and a value for a range is a mean over photon energy. The dip is the lowest clear local minimum from 390 to 750 nm, and its place is only rough.", "The lowest plasmon is taken as the first energy at which ε₁ rises through zero with an ε₂ under 2, or under 5 if that zero is sharp. The strongest peak of energy loss can lie far higher. Over 8 eV ε₁ often grazes zero, so the plasmon can be many eV wide, and another zero could have counted. Its energy hasn't been tested against measurement."], "caution": "The crystal's structure or ground state is in some doubt; see the notes after the results.", "structure": {"cell": {"a": 3.781, "c": 18.774}, "sites": [["Sc", "2a", 0, 0, 0], ["Sc", "4f", "1/3", "2/3", 0.1553], ["P", "4f", "1/3", "2/3", 0.5814], ["Se", "2b", 0, 0, 0.25]], "relaxed_in": "r²SCAN", "starting_structure": "a guess, made by putting other elements into another crystal's structure, and relaxing or resizing it with learned potentials"}, "values": {"unscreened_plasma_energy_of_free_electrons_eV": 3.24, "least_unscreened_plasma_energy_over_polarisations_eV": 0.83, "polarisation_of_plasmon_and_onset": "across c", "lowest_plasmon_eV": 17.94, "interband_onset_eV": 0.68, "reflectance_percent": {"450 nm": 34, "550 nm": 31, "633 nm": 30, "650 nm": 30}, "permittivity_at_633_nm": {"ε1": 6.0, "ε2": 7.2}, "dip_in_reflectance": {"wavelength_nm": 650, "reflectance_percent": 30}, "interband_ε2": {"0.5 eV": 0.07, "0.75 eV": 6.7, "1 eV": 24, "1.25 eV": 12, "1.5 eV": 8.0, "2 eV": 7.1, "3 eV": 9.9, "5 eV": 8.3}, "colour_CIELAB": {"L*": 62, "a*": 2, "b*": -4, "C*": 5}, "sunlight_absorbed_by_an_opaque_piece_percent": 60, "daylight_through_a_10_nm_film_percent": 48, "width_of_hyperbolic_range_eV": 0.5, "absorption_of_a_small_sphere_in_water_um2_per_um3": {"400 to 700 nm": 11, "700 to 1350 nm": 9.6}, "mean_interband_ε2_from_800_to_2500_nm": 11}, "ground_state": {"method": "r²SCAN", "program": "dft", "energy_above_hull_meV_per_atom": 0, "magnetic_order": "none"}, "notes_on_the_results": {"notes": ["The free electrons' plasma energy is 3.24 eV (3.9 across c and 0.8 along c). The plasmon is given for light polarised across c, where the crystal conducts best. That polarisation's ε₁ first rises through zero at 0.96 eV, but with an ε₂ of 8.4 that is too damped to count as a plasmon. The lowest zero that is sharp, or has little loss, is the plasmon at 17.94 eV.", "Up to 8 eV, the mean ε₂ of the transitions between bands has local peaks of 24 at 1.0 eV and 11 at 3.4 eV. For light polarised across c, the ε₂ of the transitions between bands first reaches 1 at 0.68 eV. A clear window, in which it stays under 1 just above the plasmon, is looked for only where the plasmon lies under 5 eV.", "At 633 nm, depending on the polarisation, it reflects 29% across c and 33% along c, a contrast of 4 points.", "Between 0.5 and 5 eV, a small sphere of it in water absorbs with its most prominent peak at 0.84 eV, where its cross-section for each volume is 9.5 μm² per μm³ and ε is −3.9 + 6.5i for the polarisation that absorbs most. By 5 eV that cross-section has risen further, to 47. The sphere's plasmon needs ε₁ near −3.5 and a small ε₂.", "From 0.3 eV, the lowest energy that is looked at, to 0.80 eV the crystal is hyperbolic: ε₁ is negative for one polarisation and positive for another, and in both larger in size than ε₂. The loss matters least at 0.53 eV, where ε is −38 + 10i across c and 33 + 0.74i along c. Its upper end is set by the negative ε₁, and just beyond it ε is −5.6 + 6.1i across c.", "The remaining notes are on the crystal's structure and ground state.", "Learned potentials relaxed some other structures of this formula and put them higher, and DFT didn't calculate them, so one may still be lower."]}, "run_times": {"this_property": ["r²SCAN single point with independent-particle optics (12 atoms, 432 k-points, 158 bands, k·p interpolation between the k-points): 88 s on 4 vCPUs (AMD EPYC)."]}}